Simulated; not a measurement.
{"formula": "Rb2TeI6", "space_group": "P4/mnc", "property": "infrared spectrum", "method": {"name": "r²SCAN+rVV10, from the harmonic vibrations at Γ and the Born charges, with the response to a field in r²SCAN", "program": "dft", "known_error": "In our tests of r²SCAN on 200 measured infrared and Raman lines of 41 crystals, half of the frequencies were within 1.6% and nine in ten within 7%, soft ones worst, but no intensity was compared with a measurement."}, "notes": ["By symmetry, the optical modes are 3A1g + 3B1g + 2B2g + 6Eg, seen in Raman spectra alone; 3A2u + 9Eu, seen in infrared spectra alone; and 3A1u + 4A2g + 2B1u + B2u, seen in neither.", "Only a few kinds of bond are examined in naming a mode's motion, so it may also stretch others.", "The lines are at their harmonic, transverse frequencies, and a negative one is imaginary. Stability away from Γ wasn't calculated. Intensities are areas, averaged over directions and for a mole of the formula as it's written. A relative one has the largest as 100, and is null where symmetry forbids the line. Brackets give the direction of the field that is absorbed. Only the main shares of the kinetic energy are given.", "The values leave out spin–orbit coupling.", "The remaining notes are on the crystal's structure and ground state.", "The gap of a halide in r²SCAN+rVV10 is typically 25 to 35% too narrow, by our tests.", "With spin–orbit coupling a gap in r²SCAN+rVV10 is usually too narrow, so it needn't be nearer the real one than the gap without."], "caution": "Some of these results are doubtful; see the notes after them.", "structure": {"cell": {"a": 7.939, "c": 12.162}, "sites": [["Rb", "4d", 0, 0.5, 0.25], ["Te", "2a", 0, 0, 0], ["I", "4e", 0, 0, 0.2432], ["I", "8h", 0.2051, 0.3095, 0]], "relaxed_in": "r²SCAN+rVV10", "starting_structure": "a calculated one from the Materials Project"}, "values": {"infrared_active_lines": 12, "strongest_line_cm-1": 156, "its_intensity_km_per_mol": 546, "total_intensity_km_per_mol": 935, "highest_polar_longitudinal_frequency_cm-1": 177, "lines": [{"frequency_cm-1": -9, "symmetry": "Eg", "relative_intensity": null, "raman_active": true, "kinetic_energy": "I 62%, Rb 38%", "motion": "turns TeI₆ groups"}, {"frequency_cm-1": 20, "symmetry": "Eu (⊥ c)", "relative_intensity": 2, "raman_active": false, "kinetic_energy": "Rb 47%, I 44%"}, {"frequency_cm-1": 29, "symmetry": "B1u", "relative_intensity": null, "raman_active": false, "kinetic_energy": "I 58%, Rb 42%", "motion": "bends TeI₆ groups"}, {"frequency_cm-1": 30, "symmetry": "A2g", "relative_intensity": null, "raman_active": false, "kinetic_energy": "I 84%, Rb 16%", "motion": "turns TeI₆ groups"}, {"frequency_cm-1": 30, "symmetry": "Eu (⊥ c)", "relative_intensity": 2, "raman_active": false, "kinetic_energy": "I 66%, Rb 25%", "motion": "shifts TeI₆ groups"}, {"frequency_cm-1": 30, "symmetry": "Eg", "relative_intensity": null, "raman_active": true, "kinetic_energy": "I 66%, Rb 34%", "motion": "turns TeI₆ groups"}, {"frequency_cm-1": 42, "symmetry": "A1g", "relative_intensity": null, "raman_active": true, "kinetic_energy": "I 100%", "motion": "turns TeI₆ groups"}, {"frequency_cm-1": 42, "symmetry": "Eg", "relative_intensity": null, "raman_active": true, "kinetic_energy": "I 53%, Rb 47%"}, {"frequency_cm-1": 45, "symmetry": "A1u", "relative_intensity": null, "raman_active": false, "kinetic_energy": "I 80%, Te 20%", "motion": "shifts TeI₆ groups"}, {"frequency_cm-1": 47, "symmetry": "Eu (⊥ c)", "relative_intensity": 5, "raman_active": false, "kinetic_energy": "I 73%, Rb 25%", "motion": "bends TeI₆ groups"}, {"frequency_cm-1": 49, "symmetry": "Eg", "relative_intensity": null, "raman_active": true, "kinetic_energy": "I 52%, Rb 48%"}, {"frequency_cm-1": 49, "symmetry": "Eu (⊥ c)", "relative_intensity": 0, "raman_active": false, "kinetic_energy": "I 91%", "motion": "bends TeI₆ groups"}, {"frequency_cm-1": 52, "symmetry": "B1g", "relative_intensity": null, "raman_active": true, "kinetic_energy": "Rb 69%, I 31%"}, {"frequency_cm-1": 55, "symmetry": "B2u", "relative_intensity": null, "raman_active": false, "kinetic_energy": "I 100%", "motion": "bends TeI₆ groups"}, {"frequency_cm-1": 58, "symmetry": "A2u (∥ c)", "relative_intensity": 6, "raman_active": false, "kinetic_energy": "Rb 58%, I 31%"}, {"frequency_cm-1": 58, "symmetry": "Eu (⊥ c)", "relative_intensity": 5, "raman_active": false, "kinetic_energy": "Rb 63%, I 33%"}, {"frequency_cm-1": 61, "symmetry": "Eg", "relative_intensity": null, "raman_active": true, "kinetic_energy": "I 99%", "motion": "bends TeI₆ groups"}, {"frequency_cm-1": 65, "symmetry": "A1u", "relative_intensity": null, "raman_active": false, "kinetic_energy": "I 90%", "motion": "bends TeI₆ groups"}, {"frequency_cm-1": 70, "symmetry": "B2g", "relative_intensity": null, "raman_active": true, "kinetic_energy": "I 100%", "motion": "bends TeI₆ groups"}, {"frequency_cm-1": 70, "symmetry": "Eu (⊥ c)", "relative_intensity": 0, "raman_active": false, "kinetic_energy": "I 86%", "motion": "bends TeI₆ groups"}, {"frequency_cm-1": 73, "symmetry": "Eu (⊥ c)", "relative_intensity": 2, "raman_active": false, "kinetic_energy": "I 78%", "motion": "bends TeI₆ groups"}, {"frequency_cm-1": 74, "symmetry": "Eg", "relative_intensity": null, "raman_active": true, "kinetic_energy": "I 68%, Rb 32%", "motion": "bends TeI₆ groups"}, {"frequency_cm-1": 74, "symmetry": "B1u", "relative_intensity": null, "raman_active": false, "kinetic_energy": "Rb 58%, I 42%"}, {"frequency_cm-1": 75, "symmetry": "B1g", "relative_intensity": null, "raman_active": true, "kinetic_energy": "I 70%, Rb 30%", "motion": "bends TeI₆ groups"}, {"frequency_cm-1": 77, "symmetry": "A2g", "relative_intensity": null, "raman_active": false, "kinetic_energy": "Rb 84%, I 16%"}, {"frequency_cm-1": 77, "symmetry": "A2u (∥ c)", "relative_intensity": 3, "raman_active": false, "kinetic_energy": "I 70%, Rb 26%", "motion": "bends TeI₆ groups"}, {"frequency_cm-1": 108, "symmetry": "A1g", "relative_intensity": null, "raman_active": true, "kinetic_energy": "I 100%", "motion": "stretches Te–I antisymmetrically"}, {"frequency_cm-1": 110, "symmetry": "B2g", "relative_intensity": null, "raman_active": true, "kinetic_energy": "I 100%", "motion": "stretches Te–I antisymmetrically"}, {"frequency_cm-1": 110, "symmetry": "B1g", "relative_intensity": null, "raman_active": true, "kinetic_energy": "I 100%", "motion": "stretches Te–I antisymmetrically"}, {"frequency_cm-1": 115, "symmetry": "A2g", "relative_intensity": null, "raman_active": false, "kinetic_energy": "I 100%", "motion": "stretches Te–I antisymmetrically"}, {"frequency_cm-1": 118, "symmetry": "A2g", "relative_intensity": null, "raman_active": false, "kinetic_energy": "I 100%", "motion": "stretches Te–I"}, {"frequency_cm-1": 123, "symmetry": "A1g", "relative_intensity": null, "raman_active": true, "kinetic_energy": "I 100%", "motion": "stretches Te–I symmetrically"}, {"frequency_cm-1": 151, "symmetry": "Eu (⊥ c)", "relative_intensity": 2, "raman_active": false, "kinetic_energy": "Te 71%, I 28%", "motion": "stretches Te–I antisymmetrically"}, {"frequency_cm-1": 155, "symmetry": "A1u", "relative_intensity": null, "raman_active": false, "kinetic_energy": "Te 70%, I 30%", "motion": "stretches Te–I antisymmetrically"}, {"frequency_cm-1": 156, "symmetry": "Eu (⊥ c)", "relative_intensity": 100, "raman_active": false, "kinetic_energy": "Te 73%, I 27%", "motion": "stretches Te–I antisymmetrically"}, {"frequency_cm-1": 158, "symmetry": "A2u (∥ c)", "relative_intensity": 43, "raman_active": false, "kinetic_energy": "Te 73%, I 27%", "motion": "stretches Te–I antisymmetrically"}]}, "ground_state": {"method": "r²SCAN+rVV10", "program": "dft", "energy_above_hull_meV_per_atom": 0, "magnetic_order": "none"}, "notes_on_the_results": {"notes": ["The Born charges, as means over directions and each element's atoms, are 1.30 for Rb, 4.64 for Te and −1.21 for I. A line's dipole needn't follow from the mean Born charges, since their principal values run from −2.57 to −0.44 for I.", "The lowest vibration at Γ, at 9i cm⁻¹, is too near zero to tell whether the crystal would distort.", "The remaining notes are on the crystal's structure and ground state.", "The ground state's band edges weren't searched for again with spin–orbit coupling, so its gap with that may be too wide."]}, "run_times": {"this_property": ["r²SCAN+rVV10 finite-difference Γ-point phonons with their ground state (18 atoms, 36 k-points): 2.6 min on 16 vCPUs (AMD EPYC).", "r²SCAN DFPT permittivity and Born charges with their ground state (18 atoms, 36 k-points, further k-points of its own for the field's response): 58 s on 16 vCPUs (Intel Xeon).", "Together these used 58 vCPU-minutes."]}}